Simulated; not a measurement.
{"fragment": "Mo(CH2CHCH2)Cp(CO)2", "formula": "MoC10H10O2", "covered_by": "O*, 20 in the cell, or 11.4 a nm²", "abbreviations": {"Cp": "cyclopentadienyl, C5H5"}, "face": "Mo(110)", "about": "Part of a network of reactions for the thermal atomic layer deposition of Mo on itself. The slab was cut from the crystal at rev-vdW-DF2's lattice (a = 3.149 Å), and is 6.7 Å thick, with its lowest 50% of atoms held. In rev-vdW-DF2's tests of this slab with Cl, CO and an adatom, a finer k-mesh than the energies' moved an energy of adsorption by up to 0.03 eV (1.5%), a wider cell (where the site was the same) by 0.02 eV (0.8%), and more held layers by 0.02 eV (0.9%), where the percentages are of those energies' mean size. ", "method": "Plane-wave PAW DFT in our DFT code. rev-vdW-DF2 made the structures and vibrations, from starts that learned potentials proposed, and r²SCAN+rVV10, optB88-vdW and RPBE are single points on those structures. optB88-vdW is close kin to rev-vdW-DF2, so their agreement shows little. RPBE has no dispersion, so it binds large fragments too weakly, to the slab and to each other. A star marks what is adsorbed. Energies are electronic, with no zero-point energy unless they say so. PET-MAD ran with D3 dispersion. The slab is Mo100, with its lowest 50 atoms held, in a cell of 1.75 nm² by 27.5 Å, with a dipole correction. Its k-mesh is 2×2 shifted for structures and 3×3 for energies, which are extrapolated from a Gaussian smearing of 0.2 eV. Each energy had a search for lower electronic states. rev-vdW-DF2's also tested for a magnet, and the other methods have spin only where it found one. In a bond or a structure the slab's atoms are marked (s) and the layer's (l), and z is from the slab's highest atom under the layer alone. Atoms count as bonded within 1.22 times the sum of their covalent radii plus 0.1 Å, and hollows of different stacking aren't told apart. Wavenumbers are with the slab held still, so by the reduced mass the stretch of a bond to one of its atoms is too low, by up to about half where that atom is much the lighter. The layer is held still too, so the stretch of a heavy atom's bond to one of its light atoms can be several times too low. The layer's copies are spectators, and whatever the equation names is added to them. Every structure has that same count, which stay whole on the slab but are arranged anew, and its energy is taken against the layer alone, as its own search arranged it, which needn't be the lowest way. What is added can squeeze the spectators into the rest of a small cell, which can cost more than on a wide face at this coverage. Only a metal atom that is added, bare or in a complex, may bond to spectators, and not if one of its ligands is their like. Any other bond to one counts as another species, and so as another step. Whether such a layer would form, or last at a process's temperature, isn't tested here.", "the_layer_alone_in_rev-vdW-DF2": {"copies_by_their_bonds": {"O to 3 Mo": 16, "O to 4 Mo": 4}}, "known_errors": ["Against 9 binding energies of H, O and small molecules on Ru, Rh and Ir, derived from measurements, the mean absolute error was 0.33 eV (29% of the mean size) in rev-vdW-DF2, 0.49 (43%) in r²SCAN+rVV10, 0.33 (29%) in optB88-vdW and 0.29 (25%) in RPBE. In rev-vdW-DF2, all of them were too strong. RPBE's error is mostly that of NH₃ and two alkanes, which it binds too weakly or not at all. In rev-vdW-DF2, 7 differences between them of over 0.2 eV (0.61 on average) were 25% off, and 100% had the right sign. So rev-vdW-DF2 missed our pass mark (0.2 eV and 25%, with differences under 50% off and 85% right in sign). Trends between faces are barely tested. No measured case had a halogen, a precursor or a large ligand, or was on Mo or a compound.", "In all 26 whole reactions that were checked against tabulated enthalpies (of metal halides, carbonyls and RuO₄), all four methods put the way from the gaseous precursor to the film too far uphill, by a mean 1.6 to 1.9 eV a molecule (47% to 57% of the mean size). Their spread doesn't show this error, and how it's shared among the steps is unknown.", "That check is of clean faces. Among spectators only two values were checked, water's binding among O on Ru and CO's barrier to burning among O on Rh (with 0.44 of a layer, against the measured 0.5), and the mean absolute error was 0.18 eV (20% of the mean size) in rev-vdW-DF2, 0.33 (37%) in r²SCAN+rVV10, 0.18 (21%) in optB88-vdW and 0.27 (30%) in RPBE. These are too few for a pass.", "A lower arrangement may exist. A fragment that is no step's reactant has seldom had such a start.", "Of 161 random states and tops on covered faces, a search twice as long from another seed found one lower by over 0.1 eV for 29 (18%), by 1.12 eV at most, and only a higher one for 25. It found one for 1 of the 2 that had none.", "In 14 random cases with no spin in the narrower cells, VASP's r²SCAN+rVV10 gave the saddles' heights over their two ends within 0.008 eV of this program's on average (1.0% of their mean size), and 0.04 eV at worst."], "search": "The learned potential PET-MAD relaxed 56 starts, and then 32 changes to the lowest. The starts brought the free molecule down onto the layer or into a hole in it, or took its poses from the clean face, so a lower form may lie behind a barrier. Some were set aside, as one of the slab's atoms left its site (4 starts); it broke up (3 starts). Another learned potential relaxed the lowest again. DFT relaxed 3 of the proposed structures.", "reaction": "Mo(CH2CHCH2)Cp(CO)2(g) → Mo(CH2CHCH2)Cp(CO)2*", "its_energy_eV": {"covered": {"rev-vdW-DF2": -1.57, "r²SCAN+rVV10": -2.12, "optB88-vdW": -1.35, "RPBE": 1.85, "range": "3.97 eV, 230% of their mean size (0.77 eV without RPBE)", "signs": "differ, but only by RPBE's"}, "clean": {"rev-vdW-DF2": -5.17, "r²SCAN+rVV10": -5.74, "optB88-vdW": -4.85, "RPBE": -2.33}}, "rise_from_the_clean_face_eV": {"rev-vdW-DF2": 3.6, "r²SCAN+rVV10": 3.63, "optB88-vdW": 3.51, "RPBE": 4.18, "range": "0.67 eV, 18% of their mean size (0.12 eV without RPBE)", "signs": "agree"}, "entrance": "PET-MAD pressed the molecule through the layer onto the slab and lifted it off in several ways, and DFT relaxed only the highest point of the lowest one or two, with the height of its centre held and springs that keep its bonds from stretching far, which can raise it. A point whose layer then moved by over 0.8 Å is passed over, so the easiest way in may be lower. It lay 2.3 Å from the slab, and at -1.12 eV against the free molecule in rev-vdW-DF2. So no clear barrier over the gas was seen, but the potential may hide one further in.", "in_rev-vdW-DF2": {"bonded": "Mo to 3 Mo; C to 2 Mo; C to 1 Mo; C to 3 Mo; C to 4 Mo; O to 2 Mo", "bonded_on_the_clean_face": "Mo to 4 Mo; C to 3 Mo (×3); H to 1 Mo; C to 1 Mo; C to 2 Mo; O to 1 Mo; O to 2 Mo", "bonds_to_the_slab_Å": {"Mo1–Mo(s)": [2.89, 3.04, 3.1], "C2–Mo(s)": [2.39, 2.5], "C5–Mo(s)": [2.12], "C7–Mo(s)": [2.38, 2.38, 2.52], "C22–Mo(s)": [2.09, 2.09, 2.5, 2.56], "O23–Mo(s)": [2.09, 2.14]}, "own_bonds_Å": {"Mo1–C5": 2.28, "C2–C5": 1.46, "Mo1–H6": 1.95, "C5–H6": 1.15, "C5–C7": 1.5, "Mo1–C10": 2.46, "Mo1–C12": 2.37, "C10–C12": 1.43, "Mo1–C14": 2.32, "C12–C14": 1.42, "Mo1–C16": 2.31, "C14–C16": 1.43, "Mo1–C18": 2.41, "C10–C18": 1.41, "C16–C18": 1.44, "Mo1–C20": 1.95, "C20–O21": 1.17, "Mo1–C22": 2.11, "C22–O23": 1.34}, "bader_charge_e": -1.35, "bader_charges_e": {"Mo1": 1.21, "C2": -0.35, "C5": -0.36, "C7": -0.42, "C10": -0.09, "C12": -0.11, "C14": -0.11, "C16": -0.14, "C18": -0.12, "C20": 0.73, "O21": -1.11, "C22": -0.2, "O23": -1.05}, "work_function_eV": {"the_layer_alone": 6.07, "with_it": 5.02}, "wavenumbers_cm-1": "54 56 78 88 116 145 154 170 207 291 293 310 315 336 341 353 363 405 423 439 458 480 513 522 555 568 585 595 634 712 787 815 819 822 832 853 880 910 927 992 1003 1009 1040 1051 1055 1075 1113 1154 1156 1196 1249 1263 1335 1349 1356 1390 1408 1432 1883 2419 2879 2942 2952 3042 3129 3140 3149 3158 3169", "to_the_nearest_spectators_Å": ["H3–O(l) 2.21", "H9–O(l) 2.22", "H3–O(l) 2.23"], "structure_Å": "Mo1 0.00 0.00 2.56; C2 -0.84 3.02 1.97; H3 -0.76 4.08 2.25; H4 -1.78 2.61 2.35; C5 0.36 2.23 2.22; H6 0.55 1.74 3.24; C7 1.66 2.82 1.77; H8 1.79 3.86 2.11; H9 2.50 2.24 2.20; C10 -2.10 -0.25 3.82; H11 -3.08 0.00 3.43; C12 -1.43 -1.51 3.70; H13 -1.84 -2.39 3.21; C14 -0.18 -1.43 4.37; H15 0.53 -2.24 4.49; C16 -0.05 -0.09 4.87; H17 0.79 0.29 5.45; C18 -1.24 0.63 4.52; H19 -1.45 1.66 4.77; C20 1.90 -0.35 2.83; O21 2.96 -0.54 3.29; C22 0.10 -1.58 1.17; O23 0.18 -2.87 1.52; Mo(s) -1.39 -0.59 0.09; Mo(s) 1.46 -0.56 -0.05; Mo(s) 0.20 1.91 0.13; Mo(s) -0.82 4.49 -0.06; Mo(s) 2.92 2.01 -0.08; Mo(s) 1.88 4.54 -0.06; Mo(s) -1.22 -3.34 -0.02; Mo(s) 1.54 -3.37 0.02; O(l) 0.56 5.47 1.15; O(l) 4.32 2.87 1.11; O(l) -2.15 5.42 1.13"}, "doubts": ["Some of these results are doubtful; see the notes after them."], "notes_on_the_results": {"doubts": ["On PET-MAD 19 of 112 starts of Mo(CH2CHCH2)Cp(CO)2* on the clean face broke up, so it may split as it lands. Its state is only the lowest that stayed whole."]}, "run_times": ["a search for a fragment's layers with the learned potential PET-MAD (137 atoms): 3,365 s on 16 vCPUs (AMD EPYC).", "anneals by molecular dynamics, and relaxations with a learned potential, and not DFT (120 atoms): 127 s on one shared H100.", "relaxations with a learned potential, and not DFT, 2 runs (120 to 143 atoms): 2 s each on one shared H100.", "rev-vdW-DF2 relaxation of a slab in our DFT code, 8 runs (120 to 143 atoms): 97 to 3,220 s each on 16 vCPUs (AMD EPYC, Intel Xeon).", "rev-vdW-DF2 single point on a slab in our DFT code, with a search for lower electronic states, 2 runs (120 atoms): 64 to 420 s each on 16 vCPUs (AMD EPYC).", "a search for a fragment's poses with the learned potential PET-MAD (123 atoms): 1,533 s on 16 vCPUs (AMD EPYC).", "a search for a fragment's poses among spectators with the learned potential PET-MAD (143 atoms): 2,046 s on 16 vCPUs (Intel Xeon).", "a run of our DFT code that needed more memory, 3 runs (120 to 143 atoms): 266 to 306 s each on 16 vCPUs (AMD EPYC, Intel Xeon).", "rev-vdW-DF2 single point on a slab in our DFT code, with a search for lower electronic states, 3 runs (120 to 143 atoms): 310 to 1,101 s each on 32 vCPUs (AMD EPYC, Intel Xeon).", "r²SCAN+rVV10 single point on a slab in our DFT code, with a search for lower electronic states, 3 runs (120 to 143 atoms): 384 to 439 s each on 16 vCPUs (AMD EPYC).", "optB88-vdW single point on a slab in our DFT code, with a search for lower electronic states, 3 runs (120 to 143 atoms): 142 to 490 s each on 16 vCPUs (AMD EPYC, Intel Xeon).", "RPBE single point on a slab in our DFT code, with a search for lower electronic states, 3 runs (120 to 143 atoms): 119 to 498 s each on 16 vCPUs (AMD EPYC, Intel Xeon).", "rev-vdW-DF2 force constants of an adsorbate by finite differences in our DFT code, 4 runs (143 atoms): 1,740 to 3,288 s each on 16 vCPUs (AMD EPYC, Intel Xeon).", "rev-vdW-DF2 relaxation with a molecule's height held in our DFT code, with the learned potential PET-MAD choosing the steps, 2 runs (143 atoms): 1,311 to 2,994 s each on 16 vCPUs (AMD EPYC, Intel Xeon)."]}